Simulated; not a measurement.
{"formula": "SnWO4", "space_group": "P2_1/c", "property": "band gap under pressure", "method": {"name": "r²SCAN, from cells of slightly less and more volume with the shape and atoms relaxed, at 0 K", "program": "dft", "known_error": "In our tests of r²SCAN on nine mostly stiff crystals without moments, the gap's dE/d ln V was on average 1.0 eV from the measured one and its dE/dP 7 meV per GPa, though a soft crystal's error per GPa can be many times that."}, "notes": ["The slopes leave out spin–orbit coupling, which can change them.", "The remaining notes are on the crystal's structure and ground state.", "The gap in r²SCAN is typically 20 to 30% too narrow, by our tests."], "values": {"gap_slope_with_pressure_meV_per_GPa": -33.6, "gap_slope_with_log_volume_eV": 1.87, "least_direct_gap_slope_with_log_volume_eV": 1.57, "hydrostatic_bulk_modulus_GPa": 55.6}, "measured": ["Measured on SnWO4 (Pnna): bulk modulus 73.6 GPa (synchrotron powder XRD in a diamond-anvil cell)."], "structure": {"cell": {"a": 5.467, "b": 4.932, "c": 13.456, "beta": 104.78}, "sites": [["Sn", "4e", 0.1793, 0.2396, 0.1568], ["W", "4e", 0.3775, 0.2427, 0.9253], ["O", "4e", 0.0769, 0.1072, 0.371], ["O", "4e", 0.2753, 0.5471, 0.4927], ["O", "4e", 0.4032, 0.0558, 0.5701], ["O", "4e", 0.4225, 0.0958, 0.8082]], "relaxed_in": "r²SCAN", "starting_structure": "a guess, made by putting other elements into another crystal's structure, and relaxing or resizing it with learned potentials"}, "ground_state": {"method": "r²SCAN", "program": "dft", "energy_above_hull_meV_per_atom": 26, "band_gap_eV": 2.46, "band_gap_with_spin_orbit_eV": 2.42, "magnetic_order": "none"}, "notes_on_the_results": {"notes": ["With 2% less and more volume (steps of 0.02 in ln V), and the shape and atoms relaxed, the pressure changes by +1.17 and −1.06 GPa, which is a bulk modulus of 55.6 GPa. Each 1% of volume changes a by 0.56%, b by 0.24% and c by 0.29%, and the angles too.", "The r²SCAN gap changes by −37 meV when squeezed and by +37 meV when stretched, so dE/d ln V is 1.87 eV and dE/dP is −33.6 meV per GPa.", "The least direct gap changes by −29 meV when squeezed and by +34 meV when stretched, so its dE/d ln V is 1.57 eV and its dE/dP is −28.2 meV per GPa.", "The remaining notes are on the crystal's structure and ground state.", "Another structure of this formula, a measured one (COD 9007595) in space group Pnna, lies 24 meV per atom below the crystal."]}, "run_times": {"this_property": ["r²SCAN relaxation in a fixed cell, 7 runs (24 atoms, 120 k-points): from 17 s (2 steps) to 44 s (7 steps) on 16 vCPUs (AMD EPYC), summing to 3.7 min.", "r²SCAN single point with band energies, 3 runs (24 atoms, 32 k-points): from 6 s (bands at 41 k-points) to 10 s (bands at 42 k-points) on 16 vCPUs (AMD EPYC), summing to 25 s.", "Together these used 66 vCPU-minutes."]}}